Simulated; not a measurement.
{"formula": "CuPd2O4", "space_group": "Fd-3m", "property": "Bader charges", "method": {"name": "r²SCAN+U (U = 3 eV on Cu), with Bader's analysis of the density", "program": "our DFT code", "known_error": "In our tests on over 100 crystals, our DFT code's and VASP's mean charges of an element differed by 0.01 e in the median, and by about 0.3 e at most, in perchlorates, where our DFT code's match a calculation with all the electrons."}, "notes": ["A Bader charge is not an oxidation state: in a salt it's usually smaller, and in an alloy it also counts how the atoms share the space.", "Our own script averages the atoms' charges, and gives any maximum of the density on a bond between two like atoms of a non-metal or metalloid to those atoms.", "Electrons between the atoms, as in an electride, count as an atom's unless the density has a maximum there."], "caution": "The crystal's structure or ground state is in some doubt; see the notes after the results.", "structure": {"origin_choice": 2, "cell": {"a": 8.641}, "sites": [["Cu", "8a", 0.125, 0.125, 0.125], ["Pd", "16d", 0.5, 0.5, 0.5], ["O", "32e", 0.2613, 0.2613, 0.2613]], "relaxed_in": "r²SCAN+U (U = 3 eV on Cu)", "starting_structure": "a calculated one from the Open Quantum Materials Database"}, "values": {"mean_charges_e": {"Cu": 0.88, "Pd": 1.32, "O": -0.88}, "mean_basin_volumes_Å3": {"Cu": 13.3, "Pd": 11.7, "O": 11.0}}, "ground_state": {"method": "r²SCAN+U", "program": "our DFT code", "energy_above_hull_meV_per_atom": 132, "magnetic_order": "none"}, "notes_on_the_results": {"notes": ["The remaining notes are on the crystal's structure and ground state.", "The crystal comes out as a metal with its U, which suits insulators: a U favours moments, and an order of charges or orbitals that would open a gap can be missed."]}, "run_times": {"this_property": ["Our DFT code, r²SCAN+U single point with Bader charges (14 atoms, 8×8×8 k-mesh): 18 s on 4 vCPUs (AMD EPYC)."]}}